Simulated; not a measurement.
{"formula": "Cu2HfIn", "space_group": "Fm-3m", "property": "vacancy", "of": {"defect": "Hf vacancy", "charge": 0}, "method": {"name": "r²SCAN supercell, relaxed in a fixed cell", "program": "dft", "known_error": "In 25 pure metals the vacancy's energy was 0.3 eV from the measured one on average and up to 1.1 eV off; no alloy or metallic compound was checked, and of magnetic compounds only two oxides, whose O vacancies were 0.3 and 0.9 eV too high."}, "notes": ["It is in a supercell of 64 atoms that repeats every 11.0 Å.", "In the compound the chemical potential of Hf is at most its element's, and wherever it is lower, the vacancy costs less by as much.", "The values leave out spin–orbit coupling."], "caution": "Some of these results are doubtful; see the notes after them.", "values": {"formation_energy_with_its_atom_put_in_its_element_eV": 1.21, "the_same_with_no_atom_moved_eV": 1.36, "element_as": "hcp Hf (space group P6_3/mmc)", "change_of_net_moment_muB": 0.0}, "structure": {"cell": {"a": 6.349}, "sites": [["Cu", "8c", 0.25, 0.25, 0.25], ["Hf", "4a", 0, 0, 0], ["In", "4b", 0.5, 0.5, 0.5]], "relaxed_in": "r²SCAN", "starting_structure": "a calculated one from the Materials Project"}, "ground_state": {"method": "r²SCAN", "program": "dft", "energy_above_hull_meV_per_atom": 0, "magnetic_order": "none"}, "notes_on_the_results": {"notes": ["The energy with no atom moved is rough, since it adds the gain by relaxing as found on the relaxation's coarser k-points.", "Relaxing moves the nearest atoms: 8 Cu by 0.02 Å inwards; 6 In by 0.08 Å inwards.", "The final run's finer k-points lowered the vacancy's energy by 0.11 eV, which is included. A learned potential (PET-OMat) gave DFT its first guess, and found no other low minimum by pushing the atoms around this vacancy."]}, "run_times": {"this_property": ["The learned potential PET-OMat, relaxations of a supercell with a vacancy (63 atoms, 1 defect position): 54 s on 16 vCPUs (AMD EPYC).", "r²SCAN relaxation in a fixed cell, 2 runs (3×3×3 k-mesh): 23 s (64 atoms, 3 steps) and 31 s (63 atoms, 5 steps) on 16 vCPUs (AMD EPYC).", "r²SCAN single point, 4 runs (63 atoms): from 21 s (3×3×3 k-mesh) to 53 s (6×6×6 k-mesh) on 16 vCPUs (AMD EPYC), summing to 2.4 min.", "r²SCAN single point, 2 runs (4 atoms): 4 s (432 k-points) and 8 s (3,456 k-points) on 4 vCPUs (AMD EPYC).", "Together these used 67 vCPU-minutes.", "Its runs, timed or not, include those on the perfect crystal, but not any shared ones behind its element's energy."]}}